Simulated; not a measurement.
{"material": "A free film of cubic (Fm-3m) ZrO2 with (100) faces, 8 layers of cations thick, at its crystal's own lattice, bare", "series": ["A free film of ZrO2 with faces that come from the fluorite cube's {100}, 8 layers of cations thick, at its crystal's own lattice, bare. What changes is the phase and its face.", "A free film of cubic (Fm-3m) ZrO2 with (100) faces, at its crystal's own lattice, bare. What changes is the thickness.", "A free film of a compound in the phase cubic (Fm-3m) with (100) faces, 8 layers of cations thick, at its crystal's own lattice, bare. What changes is the compound."], "method": "Plane-wave PAW DFT in VASP 6.6.1, with static nuclei and a 600 eV cutoff, on a neutral periodic film of Zr16O32 with 14 Å of vacuum and a dipole correction. It was cut from the crystal's r²SCAN+rVV10 structure (indexed on a cell of 5.080, 5.080 and 5.080 Å at 90.0°, 90.0° and 90.0°), with a face of 5.080 × 5.080 Å at 90.0°. Energies are on a 2×2 k-mesh that is shifted off Γ. Levels are on a 2×2 one with Γ, which can miss a band's edge, and so are HSE06's energies, as differences from r²SCAN+rVV10's. One-shot HSE06 is HSE06's energy and levels on r²SCAN+rVV10's orbitals, without self-consistency. There is no vibrational energy, substrate or electrode. The learned potential PET-MAD, with an electrostatic term of ours, relaxed 149 arrangements of a face on 1 cut between the layers of cations, with the inside held, and then 33 whole films. It also relaxed 4 starts made from the forms that like films take at another thickness or strain, in a smaller cell or in a like compound. With steps from PET-MAD, r²SCAN+rVV10 relaxed 6 structures, and this is the lowest that keeps the phase. The others ended -1.99, -3.47, -3.47, -4.58 and -4.58 eV from it. One that only DFT keeps may have little or no barrier against leaving its phase. No larger cell was searched, and no other phase unless this film or a like one fell into it. It was held to the symmetry that it was cut with. The other functionals' values are single points on that structure and on its crystal's. By our own marks, a film keeps its phase if at most a twentieth of its middle layers' bonds break, as few are new, and as vectors they lie within 0.11 Å of the crystal's on average. A bond that moves by over 1.2 Å counts as broken.", "known_errors": ["r²SCAN+rVV10's bare surface energies, as means over Wulff shapes, against 17 measured on oxides, nearly all by calorimetry on powders: 28% off on average (our mark is 25%), and 7 are too large in size; the changes between them are 79% off (mark 50%), and 37 of 49 go the right way. This missed our marks. The measurements disagree too: monoclinic ZrO2 has 3.45 J/m² by its heat of solution (Radha et al., 2009), and 1.93 by that of adsorbing water (Drazin and Castro, 2015).", "r²SCAN+rVV10's shifts of the outer atoms, against 18 from diffraction on TiO2, Al2O3, MgO and ZnO: 64% off on average (our mark is 40%), and 12 are too large in size; 16 of 18 have the right sign. This missed our marks.", "The crystals' ionisation energies in HSE06, one-shot or self-consistent, against 9 from photoemission on oxides and GaN: 7% off on average (our mark is 10%), and 3 are too large in size; the changes between them are 71% off (mark 50%), and 24 of 27 go the right way. This missed our marks.", "A search with twice the effort, from another seed, found a lower form, by over 0.02 J/m², in 0 of 40 bare films that keep their phase. The largest gain was 0.00 J/m², or 0% of their mean surface energy.", "The records give the forms so found, but a film with no such start may have missed as much.", "In PBEsol, Quantum ESPRESSO's energies for each area differ from VASP's by 1.1% on average, in 82 of our bare films.", "On average over the 319 of our bare ZrO2 films that had both, one-shot HSE06 differs from self-consistent HSE06 by 0.2% in the energy for each area, +0.05 eV (+0.6%) in the ionisation energy and +0.12 eV (+2.4%) in the gap."], "thickness_at_the_crystal's_density_nm": 2.03, "r²SCAN+rVV10_phase": "Of the 80 bonds that its middle has as cut, it has broken 0, and it has made 0 new. As vectors they lie 0.06 Å from the crystal's. The coordination there is 7.9. So it keeps its phase, but only while its symmetry is held. Without its symmetry, the lowest film that was found lies 4.58 eV a cell (286 meV per cation) lower in r²SCAN+rVV10, at the same lattice. Of the 80 bonds that that one's middle has as cut, it has broken 0, and it has made 0 new. As vectors they lie 0.29 Å from the crystal's. The coordination there is 6.4. So it has left its phase, as it was cut. Of the compound's crystals that we calculated, each turned and strained to fit, the nearest to its middle is tetragonal (P4₂/nmc), with the atoms a root-mean-square 0.02 Å off, and the next is cubic P-43m (the rhombohedral R3m phase before any strain), at 0.19 Å.", "energies": {"about": "The film's energy over that of its crystal, for the area of its two faces, so it's their mean.", "surface_energy_J_per_m2": {"r²SCAN+rVV10": 2.687, "r²SCAN": 2.418, "PBEsol": 2.251, "LDA": 2.51, "one-shot HSE06": 2.285, "HSE06": 2.284, "spread_as_percent_of_the_main_value": 16}, "the_compound's_usual_phase": "monoclinic (P2₁/c)", "the_film's_energy_over_that_phase's_crystal_meV_per_cation": {"r²SCAN+rVV10": 679.1, "r²SCAN": 654.5, "PBEsol": 596.5, "LDA": 600.3, "one-shot HSE06": 634.5, "HSE06": 629.7}, "its_own_crystal's_part_of_that_meV_per_cation": {"r²SCAN+rVV10": 138.1, "r²SCAN": 167.6, "PBEsol": 143.3, "LDA": 94.9, "one-shot HSE06": 174.4, "HSE06": 169.9}}, "r²SCAN+rVV10_stress": {"about": "The film's stress beyond its crystal's, as the mean of its two faces. It's positive where a face would shrink, and x is along the cell's first axis.", "surface_stress_N_per_m": {"xx": -6.58, "yy": -1.01, "xy": 0.0}}, "levels_eV": {"the_top's_vacuum_over_the_bottom's": {"r²SCAN+rVV10": 0.0, "r²SCAN": 0.0, "PBEsol": 0.0, "LDA": 0.0, "HSE06": 0.0}, "about_the_edges": "Against the vacuum beside each face. The film's own edges are its last filled and first empty levels, wherever in the film they lie. The crystal's edges are those of the bulk, placed by the mean potential at the middle layers' cations, so they leave out surface states and confinement.", "the_film's_own_edges": {"r²SCAN+rVV10": {"top": {"ionisation_energy": 6.96, "electron_affinity": 4.24}, "bottom": {"ionisation_energy": 6.96, "electron_affinity": 4.24}, "gap": 2.73}, "one-shot HSE06": {"top": {"ionisation_energy": 7.7, "electron_affinity": 3.8}, "bottom": {"ionisation_energy": 7.7, "electron_affinity": 3.8}, "gap": 3.9}, "HSE06": {"top": {"ionisation_energy": 7.68, "electron_affinity": 3.9}, "bottom": {"ionisation_energy": 7.68, "electron_affinity": 3.9}, "gap": 3.77}}, "the_crystal's_edges": {"r²SCAN+rVV10": {"top": {"ionisation_energy": 7.91, "electron_affinity": 4.06}, "bottom": {"ionisation_energy": 7.91, "electron_affinity": 4.06}, "gap": 3.85}, "one-shot HSE06": {"top": {"ionisation_energy": 8.61, "electron_affinity": 3.56}, "bottom": {"ionisation_energy": 8.61, "electron_affinity": 3.56}, "gap": 5.05}, "HSE06": {"top": {"ionisation_energy": 8.66, "electron_affinity": 3.69}, "bottom": {"ionisation_energy": 8.66, "electron_affinity": 3.69}, "gap": 4.97}}}, "r²SCAN+rVV10_structure": {"about": "Coordinations are Hoppe's effective ones, with their weighted bond lengths. An anion's charge is Bader's, with its hydrogens'. A face's anions are those down to 1.2 Å under its outer layer of cations.", "space_group_within_0.05_A": "Pbcm", "its_cut_leaves_two_like_faces": true, "the_crystal": {"coordination": 8.0, "bond_A": 2.2, "bader_charge_e": 2.71, "anions": ["8 O on 4 cations at 2.20 Å, -1.36 e"]}, "layers_of_cations_from_the_top": {"coordination": [5.3, 7.8, 7.9, 8.0, 8.0, 7.9, 7.8, 5.3], "bond_A": [2.062, 2.194, 2.196, 2.199, 2.199, 2.196, 2.194, 2.062], "bader_charge_e": [2.57, 2.7, 2.71, 2.71, 2.71, 2.71, 2.7, 2.57]}, "spacings_between_them_A": [2.472, 2.561, 2.537, 2.541, 2.537, 2.561, 2.472], "their_changes_from_the_crystal's_percent": [-2.7, 0.8, -0.1, 0.1, -0.1, 0.8, -2.7], "each_face's_anions_and_any_foreign_ones_inside": {"top": ["2 O on 2 cations at 1.96 Å, -1.20 e", "2 O on 4 cations at 2.26 Å, -1.40 e"], "bottom": ["2 O on 2 cations at 1.96 Å, -1.20 e", "2 O on 4 cations at 2.26 Å, -1.40 e"]}, "cell_A": [[5.08, 0.0, 0.0], [0.0, 5.08, 0.0], [0.0, 0.0, 33.9]], "fractional_positions": {"O": "0.7500 0.2500 0.7941; 0.2500 0.2500 0.7941; 0.7500 0.7500 0.7299; 0.2500 0.7500 0.7299; 0.2500 0.2500 0.7203; 0.7500 0.2500 0.7203; 0.2500 0.7500 0.6515; 0.7500 0.7500 0.6515; 0.7500 0.2500 0.6485; 0.2500 0.2500 0.6485; 0.7500 0.7500 0.5756; 0.2500 0.7500 0.5756; 0.2500 0.2500 0.5743; 0.7500 0.2500 0.5743; 0.2500 0.7500 0.5003; 0.7500 0.7500 0.5003; 0.7500 0.2500 0.4997; 0.2500 0.2500 0.4997; 0.7500 0.7500 0.4257; 0.2500 0.7500 0.4257; 0.2500 0.2500 0.4244; 0.7500 0.2500 0.4244; 0.2500 0.7500 0.3515; 0.7500 0.7500 0.3515; 0.7500 0.2500 0.3485; 0.2500 0.2500 0.3485; 0.7500 0.7500 0.2797; 0.2500 0.7500 0.2797; 0.2500 0.2500 0.2701; 0.7500 0.2500 0.2701; 0.2500 0.7500 0.2059; 0.7500 0.7500 0.2059", "Zr": "0.0000 0.4417 0.7608; 0.5000 0.0583 0.7608; 0.0000 0.9821 0.6879; 0.5000 0.5179 0.6879; 0.0000 0.4900 0.6123; 0.5000 0.0100 0.6123; 0.0000 0.9951 0.5375; 0.5000 0.5049 0.5375; 0.0000 0.4951 0.4625; 0.5000 0.0049 0.4625; 0.0000 0.9900 0.3877; 0.5000 0.5100 0.3877; 0.0000 0.4821 0.3121; 0.5000 0.0179 0.3121; 0.0000 0.9417 0.2392; 0.5000 0.5583 0.2392"}}, "run_times": ["a crystal's r²SCAN+rVV10 relaxation in VASP, with steps from PET-MAD, 2 runs (12 atoms): 330 to 446 s each on 8 vCPUs (Intel Xeon).", "a search of the faces with the learned potential PET-MAD, 2 runs (48 atoms): 205 to 468 s each on 16 vCPUs (AMD EPYC, Intel Xeon).", "a film's r²SCAN+rVV10 relaxation in VASP, with steps from PET-MAD, 9 runs (48 atoms): 568 to 2,285 s each on 16 vCPUs (AMD EPYC, Intel Xeon).", "relaxations with the learned potential PET-MAD (48 atoms): 91 s on 8 vCPUs (AMD EPYC).", "a film's single points in VASP, in r²SCAN+rVV10, r²SCAN, PBEsol and the LDA, with Bader's charges by critic2 (48 atoms): 1,091 s on 16 vCPUs (AMD EPYC).", "a film's one-shot HSE06 single point in VASP, after one in r²SCAN+rVV10 (48 atoms): 761 s on 16 vCPUs (AMD EPYC).", "a film's HSE06 single point in VASP, after one in r²SCAN+rVV10 (48 atoms): 5,085 s on 32 vCPUs (AMD EPYC).", "a crystal's single points in VASP, in r²SCAN+rVV10, r²SCAN, PBEsol and the LDA, with Bader's charges by critic2, 2 runs (12 atoms): 178 to 314 s each on 8 vCPUs (AMD EPYC).", "a crystal's one-shot HSE06 single point in VASP, after one in r²SCAN+rVV10, 3 runs (12 atoms): 119 to 197 s each on 8 vCPUs (AMD EPYC).", "a crystal's HSE06 single point in VASP, after one in r²SCAN+rVV10 (12 atoms): 698 s on 16 vCPUs (AMD EPYC).", "a crystal's HSE06 single point in VASP, after one in r²SCAN+rVV10, 2 runs (12 atoms): 572 to 1,148 s each on 32 vCPUs (AMD EPYC, Intel Xeon).", "a crystal's r²SCAN+rVV10 relaxation in VASP, with steps from PET-MAD, 10 runs (12 to 24 atoms): 274 to 1,537 s each on 16 vCPUs (AMD EPYC, Intel Xeon).", "a crystal's single points in VASP, in r²SCAN+rVV10, r²SCAN, PBEsol and the LDA, with Bader's charges by critic2 (12 atoms): 179 s on 16 vCPUs (AMD EPYC)."]}